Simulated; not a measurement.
{"formula": "SrPd2Au", "space_group": "R-3m", "property": "relaxed structure and formation energy", "method": {"name": "r²SCAN", "program": "dft", "known_error": "On alloys and other crystals with few anions or none in our tests, it missed measured formation enthalpies by 0.05 eV per atom and volumes by 1.5% on average. Its competing phases and elements may have used any of our builds. Put on one zero, their energies agreed within 0.13 meV per atom in nine of ten, but about one magnetic run in fifty ended in another state."}, "notes": ["A learned potential took the relaxation's first steps, and DFT finished it. No distortion of lower symmetry was looked for, except any that an order of spins or orbitals brings, so the crystal may be unstable against one.", "The values with spin–orbit coupling rest on a further run, with no atom moved. All the others leave it out.", "The hull is built from a list of measured and predicted phases of these elements, in the same method. Most of those were relaxed by a learned potential and then loosely by DFT, which in a few left the potential's cell as it was.", "In our tests the cohesive energies of 22 transition metals missed by 0.4 eV per atom on average, and a compound carries its elements' errors in proportion.", "The states at the Fermi level are averaged over about 0.1 eV.", "A label such as Sr1 counts that element's sites, in the structure's order.", "The formation energy is relative to fcc Sr (ferromagnetic in r²SCAN, unlike the real metal; the moments lower that metal by about 8 meV per Sr atom), fcc Pd (ferromagnetic in r²SCAN, unlike the real metal; the moments lower that metal by about 10 meV per Pd atom) and fcc Au.", "Our list of phases has no other structure of this formula, so none was compared."], "structure": {"cell": {"a": 5.578, "c": 26.946}, "sites": [["Sr", "3a", 0, 0, 0], ["Sr", "6c", 0, 0, 0.1386], ["Pd", "18h", 0.1654, 0.8346, 0.2496], ["Au", "3b", 0, 0, 0.5], ["Au", "6c", 0, 0, 0.3329]], "relaxed_in": "r²SCAN", "before_relaxation": {"source": "a calculated one from the Alexandria database", "space_group": "R-3m", "cell": {"a": 5.627, "c": 27.262}, "sites": [["Sr", "3a", 0, 0, 0], ["Sr", "6c", 0, 0, 0.1387], ["Pd", "18h", 0.1653, 0.8347, 0.2495], ["Au", "3b", 0, 0, 0.5], ["Au", "6c", 0, 0, 0.333]]}}, "values": {"formation_energy_eV_per_atom": -0.642, "energy_above_hull_meV_per_atom": 0, "cohesive_energy_eV_per_atom": 4.0, "band_gap_eV": 0.0, "states_at_fermi_level_per_eV_per_atom": 0.29, "unenhanced_sommerfeld_coefficient_mJ_per_K2_per_mol_of_atoms": 0.67, "density_g_per_cm3": 10.24, "volume_Å3_per_atom": 20.17, "magnetic_order": "none", "formation_energy_with_spin_orbit_eV_per_atom": -0.641, "band_gap_with_spin_orbit_eV": 0.0, "states_at_fermi_level_with_spin_orbit_per_eV_per_atom": 0.3, "dimensions_of_bonding": 3, "is_polar": false, "nearest_neighbours_Å": {"Pd–Au": 2.76, "Sr–Pd": 3.16, "Sr–Au": 3.22}, "neighbours": {"Sr1": "6 Au at 3.22 Å, 12 Pd at 3.59 Å and 2 Sr at 3.74 Å", "Sr2": "9 Pd (6 at 3.16 and 3 at 3.39 Å), 3 Au at 3.31 Å and 4 Sr (3 at 3.56 and 1 at 3.74 Å)", "Pd": "3 Au (2 at 2.76 and 1 at 2.79 Å), 4 Pd (2 at 2.77 and 2 at 2.81 Å) and 5 Sr (2 at 3.16, 1 at 3.39 and 2 at 3.59 Å) [icosahedron]", "Au1": "6 Pd at 2.76 Å and 6 Sr at 3.31 Å [icosahedron]", "Au2": "6 Pd (3 at 2.76 and 3 at 2.79 Å), 3 Sr at 3.22 Å and 3 Au at 3.22 Å"}, "lowest_mixture_of_other_formulas": [{"formula": "Sr3Pd7Au2", "space_group": "R-3m", "share_of_atoms": 0.778, "formation_energy_eV_per_atom": -0.61, "structure_is_from": "Alexandria"}, {"formula": "SrAu2", "space_group": "Imma", "share_of_atoms": 0.111, "formation_energy_eV_per_atom": -0.793, "structure_is_from": "the Materials Project"}, {"formula": "Sr2Pd5Au5", "space_group": "Pmmm", "share_of_atoms": 0.111, "formation_energy_eV_per_atom": -0.541, "structure_is_from": "Alexandria"}], "energy_above_that_mixture_meV_per_atom": -19}, "notes_on_the_results": {"notes": ["The relaxed crystal is itself among the listed phases, one from Alexandria.", "No lower state came from starting with parallel spins."]}, "run_times": {"relaxation_and_ground_state": ["The learned potential PET-MAD, first guess at the structure, which DFT may not use (12 atoms): 9 s on 4 vCPUs (AMD EPYC).", "r²SCAN single point, 5 runs (12 atoms): from 12 s (32 k-points, spin-polarised) to 22 s (392 k-points) on 4 vCPUs (AMD EPYC), summing to 86 s.", "r²SCAN relaxation (12 atoms, 196 k-points, 5 steps): 10 s on 16 vCPUs (AMD EPYC).", "r²SCAN single point with band energies (12 atoms, 196 k-points, bands at 98 k-points): 11 s on 16 vCPUs (AMD EPYC).", "r²SCAN single point with density of states (12 atoms, 108 k-points, 864-point k-mesh for the density of states): 13 s on 16 vCPUs (AMD EPYC).", "r²SCAN+SOC single point with density of states (12 atoms, 108 k-points, 864-point k-mesh for the density of states): 32 s on 16 vCPUs (AMD EPYC).", "Together these used 24 vCPU-minutes."]}}